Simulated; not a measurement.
{"what": "The passage of one Ir atom through monolayer h-BN with a Stone–Wales defect.", "series": ["Metals through monolayer h-BN with a Stone–Wales defect (the metal changes)", "Ir through openings in monolayer h-BN (the opening changes)", "Ir through sheets with a Stone–Wales defect (the sheet changes)"], "method": "Plane-wave PAW DFT in our DFT code, with a smooth cutoff about 570 eV, Gaussian smearing of 0.01 eV, a dipole correction and a search for lower electronic states at each minimum and top. Structures, and every value that names no other method, are from r²SCAN+rVV10 on Γ alone, at its own lattice constant. The values of HSE06+rVV10, rev-vdW-DF2, RPBE are single points at those structures, and not their own minima or saddles. HSE06's rVV10 has our DFT code's own fitted damping. RPBE has no dispersion. VASP 6.6.1 repeated r²SCAN+rVV10's single points with its own PAW datasets, at 600 eV. The periodic cell is neutral, with one guest, and the sheet free-standing, with no substrate, metal film or field. Energies are static, with no zero-point or thermal terms, and with collinear spin and no spin–orbit coupling.", "search": "The learned potential PET-MAD-S 1.6 proposed the structures: it dropped the atom on up to ten spots of each face (or of one, where they're alike) and put it at 16 random places in the sheet, all within 2.5 Å of the defect's middle, and relaxed 15 ways through, of which 2 had their minima relaxed in DFT. The minima and tops given here were then relaxed in r²SCAN+rVV10, with every atom free and the cell fixed, the tops by a climbing elastic band. The atom was also dropped into the widest channel in r²SCAN+rVV10 itself. The path is the lowest over all those hops, which may be joined through copies by symmetry. Hops that looked far lower than the highest weren't climbed. No path was tried on which the atom stays behind in place of one of the sheet's, so a lower route may exist.", "lab_check": "The barriers are unchecked, as we found no measured one for a metal's passage through a known opening. Against related measurements, mostly on supported sheets or bulk crystals, r²SCAN+rVV10 missed two of our marks. Taking a top under the free atom's energy plus 0.3 eV as passable, it gave 4 of 5 reported outcomes (3 of them inferred with DFT's help), but not the only one that was blocked, Au at bilayer silica. For K on graphene it gave a binding 46% (0.46 eV) stronger, and a height just over 7% lower, than those on graphite, against marks of 25% and 7%. It met our marks on 6 bond lengths in graphene's holes (1.2% off on average; 4 are EXAFS fits of N-doped carbon powders) and on adatoms' sites and magnetism (5 of 6 right, but not Co's site).", "known_errors": "The search can miss a lower path or minimum. A second one, with other random starts and twice the effort, moved 5 of 58 random cases' barriers by over 0.1 eV: one down by 0.4 eV (53%), and four up by 8 to 14%. Another learned potential led DFT to a barrier over 0.1 eV lower in 2 of 27 (by 4 to 5%), and to such a deeper minimum in 1 of 28 (by 7% of its binding). Cells about twice as large moved 10 barriers by 0.05 eV on average (1.5% of their mean, but 45% of the smallest), and their binding energies by up to 7%, though the cases that depend most on the k-mesh weren't among them. In 4 cases VASP, on the same structures, differed by up to 0.02 eV in the barrier (at most 8%) and up to 0.13 eV in the binding energy (29% of that one).", "definitions": "A minimum counts if the guest has pulled none of the sheet's atoms from its place and lies within 3.3 Å of the defect's axis, or else only where no other was found. A landing is the lowest such one that an atom dropped from that side relaxed into, which can lie within the sheet, or at which the proposed paths stopped at over 0.5 Å from the middle on that side, if the way from there has the same top. A barrier is the path's top over that landing, so it leaves out the energy to get away again afterwards. The binding energy is the free atom's and the empty sheet's, less that of the deepest minimum that counts, which needn't lie on the path. A height is over the sheet's middle plane, as that lies about the atom. The solid metal is fcc Ir.", "empty_sheet": {"cell": "B36N36", "unstrained_lattice_constant_A": 2.499, "faces_are_alike": false, "widest_straight_channel_radius_to_the_nuclei_A": 1.52, "buckling_A": 1.64, "cell_moment_muB": {"r²SCAN+rVV10": 0.0, "HSE06+rVV10": 0.0, "rev-vdW-DF2": 0.0, "RPBE": 0.0, "r²SCAN+rVV10 in VASP": 0.0}, "highest_filled_and_lowest_empty_level_from_the_upper_vacuum_eV": {"r²SCAN+rVV10": [-5.66, -1.74], "HSE06+rVV10": [-6.22, -1.52]}, "about": "This is the lowest form that was found from starts near the plain cut. One whose atoms have hopped to other sites could be lower.", "largest_move_as_the_opening_relaxed_A": 0.89}, "free_atom_moment_muB": {"r²SCAN+rVV10": 3.0, "HSE06+rVV10": 3.0, "rev-vdW-DF2": 3.0, "RPBE": 3.0, "r²SCAN+rVV10 in VASP": 3.0}, "outcome": "In the atom's deepest minimum the rotated bond has turned back, so the defect is gone, which gains the sheet alone 7.2 eV in r²SCAN+rVV10. The lowest path that was found goes by way of that healed sheet, so its top is no barrier for passing through the defect, and neither that nor a binding energy is given.", "landing_from_above": {"height_A": 2.14, "nearest_neighbours_A": {"B": [1.94, 1.99]}, "guest_hirshfeld_moment_muB": 0.93, "guest_bader_charge_e": -0.74, "sheet_bonds_opened": ["B–B from 1.69 to 2.26 Å"], "largest_move_of_a_sheet_atom_A": 1.7, "cell_moment_muB": {"r²SCAN+rVV10": 1.0, "HSE06+rVV10": 1.0, "rev-vdW-DF2": 1.0, "RPBE": 1.0, "r²SCAN+rVV10 in VASP": 1.0}, "highest_filled_and_lowest_empty_level_from_the_upper_vacuum_eV": {"r²SCAN+rVV10": [-4.93, -3.76], "HSE06+rVV10": [-5.49, -3.21]}}, "landing_from_below": {"height_A": -1.7, "nearest_neighbours_A": {"B": [1.9, 2.01, 2.17]}, "guest_hirshfeld_moment_muB": 0.6, "guest_bader_charge_e": -0.88, "sheet_bonds_opened": ["B–B from 1.69 to 2.32 Å"], "largest_move_of_a_sheet_atom_A": 0.74, "cell_moment_muB": {"r²SCAN+rVV10": 1.0, "HSE06+rVV10": 1.0, "rev-vdW-DF2": 1.0, "RPBE": 1.0, "r²SCAN+rVV10 in VASP": 1.0}, "highest_filled_and_lowest_empty_level_from_the_upper_vacuum_eV": {"r²SCAN+rVV10": [-5.11, -3.59], "HSE06+rVV10": [-5.53, -3.32]}}, "deepest_minimum": {"height_A": 2.04, "nearest_neighbours_A": {"N": [2.03]}, "guest_hirshfeld_moment_muB": 0.98, "guest_bader_charge_e": -0.05, "sheet_bonds_opened": ["B–B from 1.69 to 2.55 Å", "N–N from 1.45 to 2.51 Å"], "sheet_bonds_made": ["B–N from 2.47 to 1.44 Å", "B–N from 2.64 to 1.48 Å"], "largest_move_of_a_sheet_atom_A": 1.04, "cell_moment_muB": {"r²SCAN+rVV10": 1.0, "HSE06+rVV10": 1.0, "rev-vdW-DF2": 1.0, "RPBE": 1.0, "r²SCAN+rVV10 in VASP": 1.0}, "highest_filled_and_lowest_empty_level_from_the_upper_vacuum_eV": {"r²SCAN+rVV10": [-4.88, -3.74], "HSE06+rVV10": [-5.22, -2.92]}}, "top_of_the_path": {"nearest_neighbours_A": {"B": [2.03, 2.13, 2.15], "N": [2.12]}, "guest_hirshfeld_moment_muB": 0.6, "guest_bader_charge_e": -0.32, "largest_move_of_a_sheet_atom_A": 0.68, "cell_moment_muB": {"r²SCAN+rVV10": 1.0, "HSE06+rVV10": 1.0, "rev-vdW-DF2": 1.0, "RPBE": 1.0, "r²SCAN+rVV10 in VASP": 1.0}, "highest_filled_and_lowest_empty_level_from_the_upper_vacuum_eV": {"r²SCAN+rVV10": [-4.37, -3.44], "HSE06+rVV10": [-4.78, -3.19]}, "energy_of_bending_the_sheet_alone_eV": 1.58}, "path": {"about": "From above to below, in r²SCAN+rVV10. Energies count from the landing from above, and the images' include the smearing's entropy.", "steps": [{"minimum_eV": 0.0, "height_A": 2.14, "nearest_neighbours_A": {"B": [1.94, 1.99]}}, {"hop": "climbed", "images_height_A": [2.14, 1.7, 1.68, 1.69, 1.67], "images_eV": [0.0, -0.12, 0.1, 1.36, 1.34], "images_cell_moment_muB": [1.0, 1.0, 1.0, 1.0, 1.0], "its_dips_relaxed": [{"minimum_eV": -0.13, "height_A": 1.71, "nearest_neighbours_A": {"B": [1.9, 2.01, 2.17]}}]}, {"minimum_eV": 1.34, "height_A": 1.67, "nearest_neighbours_A": {"B": [2.05, 2.12, 2.17], "N": [2.06]}}, {"hop": "climbed", "images_height_A": [1.67, 1.69, 1.67, 1.68, 1.7], "images_eV": [1.34, 1.36, 0.21, -0.03, -0.13], "images_cell_moment_muB": [1.0, 1.0, 1.0, 1.0, 1.0]}, {"minimum_eV": -0.13, "height_A": 1.7, "nearest_neighbours_A": {"B": [1.9, 2.01, 2.17]}}, {"hop": "not climbed, as it looked far lower than the highest"}, {"minimum_eV": -4.67, "height_A": 2.04, "nearest_neighbours_A": {"N": [2.03]}}, {"hop": "not climbed, as it looked far lower than the highest"}, {"minimum_eV": -4.67, "height_A": 2.04, "nearest_neighbours_A": {"N": [2.03]}}, {"hop": "not climbed, as it looked far lower than the highest"}, {"minimum_eV": -4.67, "height_A": 2.04, "nearest_neighbours_A": {"N": [2.03]}}, {"hop": "climbed", "images_height_A": [2.04, 2.05, 2.06, 2.06, 1.95, 1.8, 1.42, 0.89, 0.58], "images_eV": [-4.67, -4.62, -4.4, -3.87, -2.5, -1.58, 0.15, 0.99, 0.95], "images_cell_moment_muB": [1.0, 1.0, 1.0, 1.0, 1.0, 1.0, 1.0, 1.0, 1.0]}, {"minimum_eV": 0.95, "height_A": 0.58, "nearest_neighbours_A": {"B": [1.92, 1.94, 2.3], "N": [2.02, 2.07, 2.15]}}, {"hop": "climbed", "images_height_A": [0.58, 0.05, -0.49, -1.29, -1.93, -1.98, -2.03, -1.96, -2.04], "images_eV": [0.95, 1.19, 0.95, 0.19, -3.95, -4.21, -4.63, -4.25, -4.67], "images_cell_moment_muB": [1.0, 1.0, 1.0, 1.0, 1.0, 1.0, 1.0, 1.0, 1.0], "its_dips_relaxed": [{"minimum_eV": -4.67, "height_A": -2.04, "nearest_neighbours_A": {"N": [2.03], "B": [2.44]}}]}, {"minimum_eV": -4.67, "height_A": -2.04, "nearest_neighbours_A": {"N": [2.03]}}, {"hop": "not climbed, as it looked far lower than the highest"}, {"minimum_eV": -4.66, "height_A": -2.03, "nearest_neighbours_A": {"N": [2.03], "B": [2.45]}}, {"hop": "climbed", "images_height_A": [-2.03, -1.89, -1.63, -1.65, -1.62, -1.7], "images_eV": [-4.66, -4.24, 0.25, -0.07, -0.1, -0.13], "images_cell_moment_muB": [1.0, 1.0, 1.0, 1.0, 1.0, 1.0]}, {"minimum_eV": -0.13, "height_A": -1.7, "nearest_neighbours_A": {"B": [1.9, 2.01, 2.17]}}], "crosses_this_far_from_the_axis_A": 1.2, "higher_paths_tops_eV": [2.23]}, "structures": {"about": "Cartesian positions in Å, from r²SCAN+rVV10, of the guest and of 24 of the sheet's atoms about its way.", "cell": [[14.996, 0.0, 0.0], [-7.498, 12.987, 0.0], [0.0, 0.0, 14.0]], "empty": ["B -0.38 -0.44 -0.41", "N 0.29 0.62 0.12", "B -1.72 2.45 0.18", "N -0.36 1.90 0.38", "B 1.82 -3.98 -0.34", "B 0.43 -1.92 -0.59", "N 1.75 -2.51 -0.36", "B 1.76 0.66 0.34", "N 2.94 -0.26 0.14", "B 0.75 2.72 0.72", "N 1.98 1.99 0.79", "N 0.67 4.13 0.76", "B 2.96 -1.73 -0.09", "B 4.28 0.40 0.23", "B 3.22 2.64 0.67", "N -4.33 -0.40 -0.32", "N -3.21 -2.63 -0.62", "B -3.01 0.27 -0.32", "N -1.82 -0.55 -0.58", "N -2.97 1.72 -0.06", "B -0.67 -4.13 -0.63", "N 0.61 -4.77 -0.45", "B -1.95 -1.98 -0.74", "N -0.71 -2.74 -0.86"], "landing_from_above": ["Ir 0.60 -0.75 2.56", "B -0.55 -0.14 1.12", "N 0.24 0.55 0.14", "B -1.75 2.43 -0.06", "N -0.39 1.84 -0.22", "B 1.86 -4.01 0.24", "B 0.60 -2.08 1.09", "N 1.83 -2.57 0.48", "B 1.73 0.60 -0.07", "N 2.95 -0.29 0.09", "B 0.72 2.67 -0.53", "N 1.95 1.93 -0.54", "N 0.66 4.07 -0.64", "B 3.01 -1.76 0.25", "B 4.27 0.39 -0.05", "B 3.19 2.60 -0.49", "N -4.37 -0.39 0.32", "N -3.16 -2.59 0.34", "B -3.08 0.30 0.46", "N -1.93 -0.49 0.85", "N -3.01 1.74 0.19", "B -0.64 -4.05 0.31", "N 0.62 -4.74 0.21", "B -1.94 -1.92 0.67", "N -0.68 -2.67 0.71"], "landing_from_below": ["Ir 0.88 -0.26 -1.98", "B -0.68 -0.07 -0.91", "N 0.08 0.50 0.18", "B -1.78 2.44 0.14", "N -0.42 1.85 0.29", "B 1.88 -4.00 -0.22", "B 0.65 -1.97 -0.95", "N 1.86 -2.56 -0.40", "B 1.75 0.52 -0.16", "N 3.01 -0.33 0.06", "B 0.74 2.67 0.25", "N 1.94 1.94 0.05", "N 0.68 4.07 0.35", "B 3.06 -1.78 -0.11", "B 4.30 0.37 0.13", "B 3.19 2.60 0.18", "N -4.39 -0.39 -0.21", "N -3.16 -2.59 -0.35", "B -3.14 0.30 -0.36", "N -2.02 -0.48 -0.83", "N -3.04 1.73 -0.07", "B -0.63 -4.02 -0.36", "N 0.63 -4.73 -0.24", "B -1.95 -1.92 -0.68", "N -0.65 -2.61 -0.72"], "deepest_minimum": ["Ir 0.62 -0.39 2.16", "B -0.66 0.37 0.15", "N 0.63 -0.36 0.12", "B -1.88 2.53 0.04", "N -0.63 1.81 0.07", "B 1.88 -3.97 0.05", "B 0.62 -1.83 0.18", "N 1.88 -2.53 0.08", "B 1.91 0.38 0.13", "N 3.14 -0.36 0.03", "B 0.63 2.53 0.04", "N 1.88 1.81 0.04", "N 0.62 3.97 0.00", "B 3.13 -1.81 0.03", "B 4.38 0.36 -0.01", "B 3.13 2.53 0.00", "N -4.38 -0.36 -0.03", "N -3.13 -2.53 -0.03", "B -3.13 0.36 0.00", "N -1.89 -0.36 0.03", "N -3.13 1.80 0.02", "B -0.63 -3.97 0.02", "N 0.62 -4.69 0.04", "B -1.88 -1.81 0.01", "N -0.63 -2.53 0.05"], "top_of_the_path": ["Ir 0.42 -0.62 1.75", "B -0.54 -0.41 -0.02", "N 0.24 0.72 0.12", "B -1.73 2.48 0.15", "N -0.34 1.98 0.28", "B 1.84 -3.99 -0.22", "B 0.45 -1.96 0.08", "N 1.79 -2.54 -0.10", "B 1.78 0.56 0.62", "N 3.00 -0.27 0.20", "B 0.79 2.75 0.72", "N 1.98 1.98 0.92", "N 0.68 4.15 0.73", "B 3.01 -1.74 0.03", "B 4.30 0.40 0.23", "B 3.22 2.63 0.67", "N -4.36 -0.40 -0.32", "N -3.21 -2.64 -0.61", "B -3.07 0.28 -0.26", "N -1.90 -0.56 -0.39", "N -2.98 1.73 -0.05", "B -0.66 -4.11 -0.47", "N 0.62 -4.76 -0.36", "B -1.97 -1.99 -0.48", "N -0.72 -2.70 -0.36"]}, "run_times": ["relaxation with r²SCAN+rVV10 in our DFT code (2 atoms): 4 s on 8 vCPUs (AMD EPYC).", "starting structures, relaxed by the learned potential PET-MAD-S 1.6 (72 atoms): 128 s on 4 vCPUs (AMD EPYC).", "r²SCAN+rVV10 relaxations in our DFT code, with searches for lower electronic states, 24 runs (72 to 73 atoms): 30 to 502 s each on 16 vCPUs (AMD EPYC, Intel Xeon).", "a search for resting places and paths, by the learned potential PET-MAD-S 1.6 (73 atoms): 3,148 s on 8 vCPUs (AMD EPYC).", "r²SCAN+rVV10 climbing elastic band in our DFT code, with a search for lower electronic states at its top, 10 runs (73 atoms): 480 to 2,177 s each on 16 vCPUs (AMD EPYC, Intel Xeon).", "single points in our DFT code, with searches for lower electronic states, by r²SCAN+rVV10, rev-vdW-DF2, RPBE, 6 runs (1 to 73 atoms): 85 to 531 s each on 16 vCPUs (AMD EPYC, Intel Xeon).", "HSE06+rVV10 single point in our DFT code, started from r²SCAN+rVV10's, with searches for lower electronic states, 6 runs (1 to 73 atoms): 21 to 61 s each on one H200.", "single points in our DFT code, with searches for lower electronic states, by r²SCAN+rVV10 (72 atoms): 37 s on 16 vCPUs (AMD EPYC).", "r²SCAN+rVV10 relaxation of the solid metal in our DFT code (1 atoms): 9 s on 8 vCPUs (AMD EPYC)."]}